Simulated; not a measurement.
{"formula": "Rb2NaPBr6", "space_group": "Fm-3m", "property": "spin–orbit splittings at the band edges", "method": {"name": "r²SCAN with spin–orbit coupling", "program": "dft", "known_error": "In our tests on 11 semiconductors with no atom heavier than tellurium, r²SCAN's split-off energies were typically 5% under the measured ones (in Carrier and Wei, arXiv:cond-mat/0403409), while its gaps are usually too narrow, and its spin splittings have had only one test against measurement (Sakano et al., arXiv:1205.3005)."}, "notes": ["The bands, and so the gap, were made self-consistent with spin–orbit coupling, with no atom moved.", "The crystal has an inversion, which with time reversal keeps every level twofold, so no band's spins are split.", "The remaining notes are on the crystal's structure and ground state.", "The gap of a halide in r²SCAN+rVV10 is typically 25 to 35% too narrow, by our tests."], "values": {"r²SCAN_gap_without_the_coupling_eV": 2.33, "r²SCAN_gap_with_the_coupling_eV": 2.3, "valence_top_at": "W", "conduction_bottom_at": "L", "valence_spin_splitting_meV": 0, "valence_spin_splitting_coefficient_α_eV_Å": 0, "conduction_spin_splitting_meV": 0, "conduction_spin_splitting_coefficient_α_eV_Å": 0}, "structure": {"cell": {"a": 10.756}, "sites": [["Rb", "8c", 0.25, 0.25, 0.25], ["Na", "4a", 0, 0, 0], ["P", "4b", 0.5, 0.5, 0.5], ["Br", "24e", 0.2622, 0, 0]], "relaxed_in": "r²SCAN+rVV10", "starting_structure": "a calculated one from the Alexandria database"}, "ground_state": {"method": "r²SCAN+rVV10", "program": "dft", "energy_above_hull_meV_per_atom": 55, "magnetic_order": "none"}, "notes_on_the_results": {"notes": ["Without the coupling, neither edge is a threefold level that lies clear of the other bands, so no split-off energy is given."]}, "run_times": {"this_property": ["r²SCAN single point, 2 runs (10 atoms): 7 s (3×3×3 k-mesh) and 9 s (5×5×5 k-mesh) on 4 vCPUs (Intel Xeon).", "r²SCAN single point with band energies, 2 runs (10 atoms, 3×3×3 k-mesh): 12 s (bands at 22 k-points) and 14 s (bands at 13 k-points) on 4 vCPUs (Intel Xeon).", "r²SCAN+SOC single point with band energies (10 atoms, 3×3×3 k-mesh, with a search for the band edges over many further k-points): 9 s on 16 vCPUs (Intel Xeon).", "Together these used 5.2 vCPU-minutes."]}}